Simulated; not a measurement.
{"formula": "Na2LaYO4", "space_group": "P2/m", "property": "spin–orbit splittings at the band edges", "method": {"name": "r²SCAN with spin–orbit coupling", "program": "dft", "known_error": "In our tests on 11 semiconductors with no atom heavier than tellurium, r²SCAN's split-off energies were typically 5% under the measured ones (in Carrier and Wei, arXiv:cond-mat/0403409), while its gaps are usually too narrow, and its spin splittings have had only one test against measurement (Sakano et al., arXiv:1205.3005)."}, "notes": ["The bands, and so the gap, were made self-consistent with spin–orbit coupling, with no atom moved.", "The crystal has an inversion, which with time reversal keeps every level twofold, so no band's spins are split.", "Coordinates of k are in the reciprocal axes of the conventional cell.", "The remaining notes are on the crystal's structure and ground state.", "The gap in r²SCAN is typically 20 to 30% too narrow, by our tests."], "values": {"r²SCAN_gap_without_the_coupling_eV": 4.47, "r²SCAN_gap_with_the_coupling_eV": 4.4, "valence_top_at": "zone-boundary point k = (0, 0.5, 0.5)", "conduction_bottom_at": "Γ", "valence_spin_splitting_meV": 0, "valence_spin_splitting_coefficient_α_eV_Å": 0, "conduction_spin_splitting_meV": 0, "conduction_spin_splitting_coefficient_α_eV_Å": 0}, "structure": {"cell": {"a": 5.894, "b": 3.525, "c": 6.142, "beta": 110.53}, "sites": [["Na", "1a", 0, 0, 0], ["Na", "1f", 0, 0.5, 0.5], ["La", "1e", 0.5, 0.5, 0], ["Y", "1g", 0.5, 0, 0.5], ["O", "2m", 0.2828, 0, 0.7447], ["O", "2n", 0.2848, 0.5, 0.2729]], "relaxed_in": "r²SCAN", "starting_structure": "a calculated one from the Alexandria database"}, "ground_state": {"method": "r²SCAN", "program": "dft", "energy_above_hull_meV_per_atom": 50, "magnetic_order": "none"}, "notes_on_the_results": {"notes": ["Without the coupling, neither edge is a threefold level that lies clear of the other bands, so no split-off energy is given."]}, "run_times": {"this_property": ["r²SCAN+SOC single point with band energies (8 atoms, 80 k-points, with a search for the band edges over many further k-points): 9 s on 16 vCPUs (Intel Xeon)."]}}